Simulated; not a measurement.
{"formula": "Ba2InO4", "space_group": "I4/mmm", "property": "Bader charges", "method": {"name": "r²SCAN, with Bader's analysis of the density", "program": "our DFT code", "known_error": "In our tests on over 100 crystals, our DFT code's and VASP's mean charges of an element differed by 0.01 e in the median, and by about 0.3 e at most, in perchlorates, where our DFT code's match a calculation with all the electrons."}, "notes": ["A Bader charge is not an oxidation state: in a salt it's usually smaller, and in an alloy it also counts how the atoms share the space.", "Our own script averages the atoms' charges, and gives any maximum of the density on a bond between two like atoms of a non-metal or metalloid to those atoms.", "Electrons between the atoms, as in an electride, count as an atom's unless the density has a maximum there.", "The remaining notes are on the crystal's structure and ground state.", "Without a U, r²SCAN can turn an insulating oxide or halide with moments into a metal.", "r²SCAN can give a metal moments that are too large, or that the real one lacks, and can choose the wrong order."], "values": {"mean_charges_e": {"Ba": 1.56, "In": 1.94, "O": -1.27}, "mean_basin_volumes_Å3": {"Ba": 24.0, "In": 10.8, "O": 14.9}}, "structure": {"cell": {"a": 4.223, "c": 13.305}, "sites": [["Ba", "4e", 0, 0, 0.3566], ["In", "2a", 0, 0, 0], ["O", "4c", 0, 0.5, 0], ["O", "4e", 0, 0, 0.1625]], "relaxed_in": "r²SCAN", "starting_structure": "a calculated one from the Alexandria database"}, "ground_state": {"method": "r²SCAN", "program": "our DFT code", "energy_above_hull_meV_per_atom": 64, "magnetic_order": "ferromagnetic"}, "run_times": {"this_property": ["Our DFT code, r²SCAN single point with Bader charges (7 atoms, 784 k-points, spin-polarised): 43 s on 4 vCPUs (AMD EPYC)."]}}